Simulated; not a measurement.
{"formula": "Cu2MgSiTe4", "space_group": "I-42m", "property": "vacancy", "of": {"defect": "Cu vacancy", "charge": 0}, "method": {"name": "r²SCAN+rVV10 supercell, relaxed in a fixed cell", "program": "dft", "known_error": "In 25 pure metals the vacancy's energy was 0.3 eV from the measured one on average and up to 1.1 eV off, and five vacancies other than O's in compounds with a gap were 0.2 to 1.1 eV too low; no alloy or metallic compound was checked, and of magnetic compounds only two oxides, whose O vacancies were 0.3 and 0.9 eV too high."}, "notes": ["It is in a supercell of 64 atoms that repeats every 12.2 Å.", "In the compound the chemical potential of Cu is at most its element's, and wherever it is lower, the vacancy costs less by as much.", "This functional tends to spread holes that may really be localised, with a distortion and a deep level, and no starting structure was made to localise a single one.", "Only the neutral defect was calculated, though in a crystal with a gap a charged one may cost less.", "The values leave out spin–orbit coupling.", "The remaining notes are on the crystal's structure and ground state.", "r²SCAN+rVV10 puts Cu's and Ag's filled d levels too high, so such a compound's gap is typically 0.6 to 1.1 eV too narrow, and can close.", "With spin–orbit coupling a gap in r²SCAN+rVV10 is usually too narrow, so it needn't be nearer the real one than the gap without."], "caution": "Some of these results are doubtful; see the notes after them.", "structure": {"cell": {"a": 6.11, "c": 11.741}, "sites": [["Cu", "4d", 0, 0.5, 0.25], ["Mg", "2a", 0, 0, 0], ["Si", "2b", 0, 0, 0.5], ["Te", "8i", 0.232, 0.232, 0.3667]], "relaxed_in": "r²SCAN+rVV10", "starting_structure": "a calculated one, made by putting other elements into a structure from the Materials Project or the Crystallography Open Database and relaxing it with the learned potential PET-OMat"}, "values": {"formation_energy_with_its_atom_put_in_its_element_eV": 0.17, "the_same_with_no_atom_moved_eV": 0.41, "element_as": "fcc Cu (space group Fm-3m)", "change_of_net_moment_muB": null}, "ground_state": {"method": "r²SCAN+rVV10", "program": "dft", "energy_above_hull_meV_per_atom": 25, "magnetic_order": "none"}, "notes_on_the_results": {"notes": ["Relaxing moves the nearest atoms: 4 Te by 0.14 Å inwards.", "It has no moment in this cell, where both spins share an odd number of electrons equally, though a lone vacancy would have at least one unpaired. The crystal's gap in r²SCAN+rVV10 is 1.02 eV, and the vacancy leaves 1.0 holes in the valence band or near it. Electrons or holes crowd the band of so small a cell, and an estimate of that, 0.13 eV, has been taken off the energy. Even so, the vacancy's energy can lie 0.5 eV from a lone one's.", "A learned potential (PET-OMat) gave DFT its first guess, and found no other low minimum by pushing the atoms around this vacancy."]}, "run_times": {"this_property": ["The learned potential PET-OMat, relaxations of a supercell with a vacancy (63 atoms, 1 defect position): 24 s on 16 vCPUs (AMD EPYC).", "r²SCAN+rVV10 relaxation in a fixed cell (63 atoms, 9 k-points, 6 steps): 8 s on one H100 GPU.", "r²SCAN+rVV10 relaxation in a fixed cell (64 atoms, 9 k-points, 4 steps): 71 s on 4 vCPUs (AMD EPYC 9R45).", "r²SCAN+rVV10 single point, 5 runs: from 9 s (8 atoms, 72 k-points) to 2.4 min (63 atoms, 9 k-points, spin-polarised) on 4 vCPUs, summing to 6.7 min.", "r²SCAN+rVV10 single point (63 atoms, 9 k-points): 37 s on 16 vCPUs (AMD EPYC).", "Together these used 48 vCPU-minutes and 8 s of an H100.", "Its runs, timed or not, include those on the perfect crystal, but not any shared ones behind its element's energy."]}}